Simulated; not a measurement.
{"formula": "KTl2YBr6", "space_group": "R3", "property": "refractive index and optical absorption", "method": {"name": "r²SCAN+rVV10 by independent particles, moved to HSE06's gap, without excitons, local fields, phonons or spin–orbit coupling", "program": "dft", "known_error": "In our tests on 54 crystals with direct gaps over 1.2 eV, it missed the refractive index measured below the gap by 3% on average, while Abbe numbers were about a quarter too high, and absorption near the edge was often only half the measured."}, "notes": ["If p, d or f levels of Tl form a band edge, spin–orbit coupling mixes them, which can brighten a weak or forbidden transition, though not one that parity forbids.", "The onsets share the error of HSE06's gap. In our tests on ten halides of Tl or Pb, HSE06 without spin–orbit coupling missed the measured gap by 0.3 eV on average, either way.", "In our tests on five halides of Tl or Pb, HSE06's gap with the coupling was 0.4 to 1.0 eV narrower than the measured one.", "Coordinates of k are in the reciprocal axes of the conventional cell.", "The remaining notes are on the crystal's structure and ground state.", "The gap of a halide in r²SCAN+rVV10 is typically 25 to 35% too narrow, by our tests.", "With spin–orbit coupling a gap in r²SCAN+rVV10 is usually too narrow, so it needn't be nearer the real one than the gap without."], "caution": "Some of these results are doubtful; see the notes after them.", "values": {"refractive_index_at_long_wavelengths": 1.89, "electronic_permittivity": 3.57, "refractive_index_at_589_nm": 1.95, "refractive_index_at_589_nm_by_polarisation": {"across c": 1.96, "along c": 1.92}, "birefringence_at_long_wavelengths": 0.039, "birefringence_at_589_nm": 0.045, "abbe_number": 22, "onset_of_direct_absorption_at_1_per_μm_eV": 4.93, "onset_above_band_gap_eV": 0.04, "onset_of_direct_absorption_at_10_per_μm_eV": 5.03, "direct_absorption_at_589_nm_per_μm": 0, "efficiency_of_an_ideal_solar_cell_0.5_μm_thick_by_direct_absorption_percent": 0.0}, "structure": {"cell": {"a": 8.13, "c": 19.047}, "sites": [["K", "3a", 0, 0, 0], ["Tl", "3a", 0, 0, 0.2184], ["Tl", "3a", 0, 0, 0.733], ["Y", "3a", 0, 0, 0.5101], ["Br", "9b", 0.0232, 0.7412, 0.601], ["Br", "9b", 0.077, 0.3517, 0.0994]], "relaxed_in": "r²SCAN+rVV10", "starting_structure": "a calculated one from the Alexandria database"}, "ground_state": {"method": "r²SCAN+rVV10", "program": "dft", "energy_above_hull_meV_per_atom": 46, "magnetic_order": "none"}, "notes_on_the_results": {"notes": ["Every transition is moved up by 0.59 eV, which makes the least direct gap 4.92 eV, as in HSE06. The band gap in HSE06 is 4.89 eV, and without phonons nothing is absorbed between the two.", "The transition across r²SCAN+rVV10's least direct gap, at the zone-boundary point k = (0, 0, 1.5), is weak: its Kane energy 2|p|²/m is 0.33 eV, as a mean over polarisations (0.00 across c and 0.98 along c). The first transition at that point whose mean Kane energy is 1 eV or more lies 0.54 eV higher.", "The polarisations' onsets lie close together: their spread, from where one reaches 1 per μm to where all do, is 0.02 eV.", "Up to 12 eV, the mean ε₂, smoothed by 0.1 eV, has 5 peaks, of which the lowest in energy and the most prominent are 6.8 at 6.1 eV, 4.5 at 7.3 eV, 3.1 at 8.0 eV and 3.5 at 9.0 eV.", "Spin–orbit coupling, which is left out, narrows the least direct gap by 0.36 eV, and may move the onsets by as much."]}, "run_times": {"this_property": ["HSE06 single point with band energies (10 atoms, 16 k-points, bands at 3 k-points): 17 s on 16 vCPUs (AMD EPYC).", "r²SCAN+rVV10 single point with independent-particle optics (10 atoms, 4×4×4 k-mesh, 111 bands, k·p interpolation between the k-points): 64 s on 4 vCPUs (Intel Xeon).", "r²SCAN+rVV10 single point with independent-particle optics (10 atoms, 4×4×4 k-mesh, 1 k-point for the optics, 34 empty bands): 51 s on 4 vCPUs (Intel Xeon).", "Together these used 12 vCPU-minutes."]}}